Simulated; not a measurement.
{"material": "amorphous Sc₀.₈Hf₀.₂O₁.₆ on GaN", "family": "amorphous insulators on GaN and silicon carbide", "design": {"channel": "GaN", "host": "Sc", "guest": "Hf", "share": 0.2, "nitrogen": 0}, "what": "one periodic stack of amorphous Sc₀.₈Hf₀.₂O₁.₆ and GaN(0001), with two interfaces", "formula": "Ga120Hf8Sc32H18N120O73", "method": "Quenched from the melt with the learned potential PET-MAD, and partly relaxed in r²SCAN with the channel's inner planes held. The barriers use this stack's line-up, HSE06 edges for the channel, and dielectric-dependent PBE0 edges for the vibrating glass. The channel is two mirrored halves, whose backs are capped with hydrogen and face each other across a gap.", "check_against_measurements": {"summary": "Barriers for holes were compared with 18 photoemission values from three groups, mostly of simple oxides on GaN. A change of insulator within one group's values was 0.63 eV off, against 1.03 eV for predicting no change, but among the metal oxides alone it was hardly better than predicting no change. Barriers for electrons failed the same check (1.6 eV off, no better than no change), and oxynitrides, the interface's own dipole and the other properties are unchecked.", "properties": {"barrier for holes": {"bar": "missed, with an error in a change of 0.63 eV, where 0.5 was allowed and predicting no change gives 1.03", "least_change_taken_as_resolved": "0.65 eV"}}, "failed": {"barrier for electrons": "an error in a change of 1.63 eV, against a bar of 0.50 and 1.60 for predicting no change"}}, "known_limit": "Against 12 measured cases on GaN and SiC, ten of this method's conduction edges were within about 0.8 eV, as often high as low. MgO's was about 3 eV too low, and that of an oxide of Al and Ti 1.5 eV too high. So a change in the barrier for electrons between insulators was no better than predicting none.", "caveats": ["By our own rule, a cell is partly crystallised if its cations' strongest Bragg peak is over half a perfect crystal's. Glassy ones have 0.15 to 0.4 of it, and some lie between.", "The hybrid's gaps of these glasses can miss those of real films by about 2 eV either way. Silica's is 9.9 eV against a measured 8.9 (Afanas'ev and Stesmans, 2000), and MgO's barriers on GaN are 2.3 eV for holes and 0.1 for electrons, against a measured 1.2 and 2.8 (Supardan and colleagues, 2019)."], "quench_ps": 13.8, "partly_crystallised": false, "strongest_bragg_peak_of_the_cations": 0.404, "barriers_ev": {"electrons": 1.691, "holes": 1.131}, "r2scan_gap_at_one_k_point_ev": 2.215, "largest_force_left_ev_angstrom": 0.101, "structure_from_learned_potential": {"lattice_angstrom": [[9.567, 5.524, 0.0], [-9.567, 5.524, 0.0], [0.0, 0.0, 44.279]], "sites_fractional": [["Ga", 0.0007, 0.5022, 0.6336], ["Ga", 0.1678, 0.8372, 0.634], ["Ga", 0.0, 0.0025, 0.6328], ["Ga", 0.1673, 0.3374, 0.6331], ["Ga", 0.3342, 0.6695, 0.6344], ["Ga", 0.332, 0.1679, 0.6335], ["Ga", 0.4993, 0.5021, 0.6331], ["Ga", 0.6685, 0.8376, 0.6336], ["Ga", 0.5017, 0.0042, 0.6348], ["Ga", 0.666, 0.3353, 0.6348], ["Ga", 0.8356, 0.6689, 0.6324], ["Ga", 0.8343, 0.1703, 0.6339], ["N", 0.1666, 0.6695, 0.6196], ["N", 0.3348, 0.0026, 0.6198], ["N", 0.1683, 0.1709, 0.6189], ["N", 0.3349, 0.5048, 0.6187], ["N", 0.5008, 0.8371, 0.62], ["N", 0.4997, 0.3344, 0.6196], ["N", 0.6676, 0.6697, 0.6194], ["N", 0.8338, 0.0038, 0.6191], ["N", 0.6664, 0.169, 0.6195], ["N", 0.8326, 0.4997, 0.6194], ["N", 0.0017, 0.8353, 0.6186], ["N", 0.0001, 0.3359, 0.6192], ["Ga", 0.1667, 0.6671, 0.5753], ["Ga", 0.3337, 0.0002, 0.5753], ["Ga", 0.1672, 0.1674, 0.575], ["Ga", 0.3336, 0.5009, 0.575], ["Ga", 0.5, 0.8338, 0.5755], ["Ga", 0.5002, 0.3333, 0.5753], ["Ga", 0.6667, 0.6671, 0.5751], ["Ga", 0.8334, 0.0006, 0.5751], ["Ga", 0.6664, 0.1668, 0.5754], ["Ga", 0.8331, 0.4994, 0.5751], ["Ga", 0.0006, 0.8336, 0.5748], ["Ga", 0.9999, 0.3335, 0.5751], ["N", 0.0, 0.5, 0.5605], ["N", 0.1667, 0.8333, 0.5605], ["N", 0.0, 0.0, 0.5605], ["N", 0.1667, 0.3333, 0.5605], ["N", 0.3333, 0.6667, 0.5605], ["N", 0.3333, 0.1667, 0.5605], ["N", 0.5, 0.5, 0.5605], ["N", 0.6667, 0.8333, 0.5605], ["N", 0.5, 0.0, 0.5605], ["N", 0.6667, 0.3333, 0.5605], ["N", 0.8333, 0.6667, 0.5605], ["N", 0.8333, 0.1667, 0.5605], ["Ga", 0.0, 0.5, 0.5163], ["Ga", 0.1667, 0.8333, 0.5163], ["Ga", 0.0, 0.0, 0.5163], ["Ga", 0.1667, 0.3333, 0.5163], ["Ga", 0.3333, 0.6667, 0.5163], ["Ga", 0.3333, 0.1667, 0.5163], ["Ga", 0.5, 0.5, 0.5163], ["Ga", 0.6667, 0.8333, 0.5163], ["Ga", 0.5, 0.0, 0.5163], ["Ga", 0.6667, 0.3333, 0.5163], ["Ga", 0.8333, 0.6667, 0.5163], ["Ga", 0.8333, 0.1667, 0.5163], ["N", 0.1667, 0.6667, 0.5019], ["N", 0.3333, 1.0, 0.5019], ["N", 0.1667, 0.1667, 0.5019], ["N", 0.3333, 0.5, 0.5019], ["N", 0.5, 0.8333, 0.5019], ["N", 0.5, 0.3333, 0.5019], ["N", 0.6667, 0.6667, 0.5019], ["N", 0.8333, 1.0, 0.5019], ["N", 0.6667, 0.1667, 0.5019], ["N", 0.8333, 0.5, 0.5019], ["N", 0.0, 0.8333, 0.5019], ["N", 1.0, 0.3333, 0.5019], ["Ga", 0.1667, 0.6667, 0.4577], ["Ga", 0.3333, 1.0, 0.4577], ["Ga", 0.1667, 0.1667, 0.4577], ["Ga", 0.3333, 0.5, 0.4577], ["Ga", 0.5, 0.8333, 0.4577], ["Ga", 0.5, 0.3333, 0.4577], ["Ga", 0.6667, 0.6667, 0.4577], ["Ga", 0.8333, 1.0, 0.4577], ["Ga", 0.6667, 0.1667, 0.4577], ["Ga", 0.8333, 0.5, 0.4577], ["Ga", 0.0, 0.8333, 0.4577], ["Ga", 1.0, 0.3333, 0.4577], ["N", 0.0, 0.5, 0.4432], ["N", 0.1667, 0.8333, 0.4432], ["N", 0.0, 0.0, 0.4432], ["N", 0.1667, 0.3333, 0.4432], ["N", 0.3333, 0.6667, 0.4432], ["N", 0.3333, 0.1667, 0.4432], ["N", 0.5, 0.5, 0.4432], ["N", 0.6667, 0.8333, 0.4432], ["N", 0.5, 0.0, 0.4432], ["N", 0.6667, 0.3333, 0.4432], ["N", 0.8333, 0.6667, 0.4432], ["N", 0.8333, 0.1667, 0.4432], ["Ga", 0.0, 0.5, 0.399], ["Ga", 0.1667, 0.8333, 0.399], ["Ga", 0.0, 0.0, 0.399], ["Ga", 0.1667, 0.3333, 0.399], ["Ga", 0.3333, 0.6667, 0.399], ["Ga", 0.3333, 0.1667, 0.399], ["Ga", 0.5, 0.5, 0.399], ["Ga", 0.6667, 0.8333, 0.399], ["Ga", 0.5, 0.0, 0.399], ["Ga", 0.6667, 0.3333, 0.399], ["Ga", 0.8333, 0.6667, 0.399], ["Ga", 0.8333, 0.1667, 0.399], ["N", 0.1667, 0.6667, 0.3846], ["N", 0.3333, 1.0, 0.3846], ["N", 0.1667, 0.1667, 0.3846], ["N", 0.3333, 0.5, 0.3846], ["N", 0.5, 0.8333, 0.3846], ["N", 0.5, 0.3333, 0.3846], ["N", 0.6667, 0.6667, 0.3846], ["N", 0.8333, 1.0, 0.3846], ["N", 0.6667, 0.1667, 0.3846], ["N", 0.8333, 0.5, 0.3846], ["N", 0.0, 0.8333, 0.3846], ["N", 1.0, 0.3333, 0.3846], ["H", 0.3333, 1.0, 0.3615], ["H", 0.1667, 0.1667, 0.3615], ["H", 0.3333, 0.5, 0.3615], ["H", 0.5, 0.8333, 0.3615], ["H", 0.6667, 0.6667, 0.3615], ["H", 0.6667, 0.1667, 0.3615], ["H", 0.8333, 0.5, 0.3615], ["H", 0.0, 0.8333, 0.3615], ["H", 1.0, 0.3333, 0.3615], ["Ga", 0.0009, 0.4986, 0.0024], ["Ga", 0.1732, 0.8383, 0.0016], ["Ga", 0.0005, 0.9994, 0.9991], ["Ga", 0.1691, 0.3321, 0.9991], ["Ga", 0.3366, 0.667, 0.9993], ["Ga", 0.334, 0.1654, 0.9995], ["Ga", 0.4991, 0.4979, 0.0004], ["Ga", 0.6676, 0.834, 0.0002], ["Ga", 0.5001, 0.9987, 0.9987], ["Ga", 0.6654, 0.3323, 0.0026], ["Ga", 0.8339, 0.6668, 0.0031], ["Ga", 0.8342, 0.1605, 0.0016], ["N", 0.1694, 0.6672, 0.0143], ["N", 0.3379, 0.0034, 0.015], ["N", 0.1677, 0.165, 0.0141], ["N", 0.3337, 0.4994, 0.0145], ["N", 0.5016, 0.834, 0.0144], ["N", 0.498, 0.3316, 0.0149], ["N", 0.665, 0.6661, 0.0147], ["N", 0.8343, 0.9959, 0.0153], ["N", 0.667, 0.164, 0.0145], ["N", 0.8332, 0.4988, 0.016], ["N", 0.0033, 0.8354, 0.0149], ["N", 0.0017, 0.3309, 0.0144], ["Ga", 0.1678, 0.6671, 0.0587], ["Ga", 0.3346, 0.0011, 0.0588], ["Ga", 0.1669, 0.1664, 0.0582], ["Ga", 0.3332, 0.4999, 0.0584], ["Ga", 0.5002, 0.8336, 0.0583], ["Ga", 0.499, 0.3329, 0.0589], ["Ga", 0.6658, 0.6667, 0.0588], ["Ga", 0.8336, 0.999, 0.059], ["Ga", 0.6662, 0.1654, 0.0587], ["Ga", 0.8333, 0.4998, 0.0596], ["Ga", 0.001, 0.8346, 0.0589], ["Ga", 0.0008, 0.3327, 0.0587], ["N", 0.0, 0.5, 0.0731], ["N", 0.1667, 0.8333, 0.0731], ["N", 0.0, 0.0, 0.0731], ["N", 0.1667, 0.3333, 0.0731], ["N", 0.3333, 0.6667, 0.0731], ["N", 0.3333, 0.1667, 0.0731], ["N", 0.5, 0.5, 0.0731], ["N", 0.6667, 0.8333, 0.0731], ["N", 0.5, 0.0, 0.0731], ["N", 0.6667, 0.3333, 0.0731], ["N", 0.8333, 0.6667, 0.0731], ["N", 0.8333, 0.1667, 0.0731], ["Ga", 0.0, 0.5, 0.1173], ["Ga", 0.1667, 0.8333, 0.1173], ["Ga", 0.0, 0.0, 0.1173], ["Ga", 0.1667, 0.3333, 0.1173], ["Ga", 0.3333, 0.6667, 0.1173], ["Ga", 0.3333, 0.1667, 0.1173], ["Ga", 0.5, 0.5, 0.1173], ["Ga", 0.6667, 0.8333, 0.1173], ["Ga", 0.5, 0.0, 0.1173], ["Ga", 0.6667, 0.3333, 0.1173], ["Ga", 0.8333, 0.6667, 0.1173], ["Ga", 0.8333, 0.1667, 0.1173], ["N", 0.1667, 0.6667, 0.1318], ["N", 0.3333, 1.0, 0.1318], ["N", 0.1667, 0.1667, 0.1318], ["N", 0.3333, 0.5, 0.1318], ["N", 0.5, 0.8333, 0.1318], ["N", 0.5, 0.3333, 0.1318], ["N", 0.6667, 0.6667, 0.1318], ["N", 0.8333, 1.0, 0.1318], ["N", 0.6667, 0.1667, 0.1318], ["N", 0.8333, 0.5, 0.1318], ["N", 0.0, 0.8333, 0.1318], ["N", 1.0, 0.3333, 0.1318], ["Ga", 0.1667, 0.6667, 0.176], ["Ga", 0.3333, 1.0, 0.176], ["Ga", 0.1667, 0.1667, 0.176], ["Ga", 0.3333, 0.5, 0.176], ["Ga", 0.5, 0.8333, 0.176], ["Ga", 0.5, 0.3333, 0.176], ["Ga", 0.6667, 0.6667, 0.176], ["Ga", 0.8333, 1.0, 0.176], ["Ga", 0.6667, 0.1667, 0.176], ["Ga", 0.8333, 0.5, 0.176], ["Ga", 0.0, 0.8333, 0.176], ["Ga", 1.0, 0.3333, 0.176], ["N", 0.0, 0.5, 0.1904], ["N", 0.1667, 0.8333, 0.1904], ["N", 0.0, 0.0, 0.1904], ["N", 0.1667, 0.3333, 0.1904], ["N", 0.3333, 0.6667, 0.1904], ["N", 0.3333, 0.1667, 0.1904], ["N", 0.5, 0.5, 0.1904], ["N", 0.6667, 0.8333, 0.1904], ["N", 0.5, 0.0, 0.1904], ["N", 0.6667, 0.3333, 0.1904], ["N", 0.8333, 0.6667, 0.1904], ["N", 0.8333, 0.1667, 0.1904], ["Ga", 0.0, 0.5, 0.2346], ["Ga", 0.1667, 0.8333, 0.2346], ["Ga", 0.0, 0.0, 0.2346], ["Ga", 0.1667, 0.3333, 0.2346], ["Ga", 0.3333, 0.6667, 0.2346], ["Ga", 0.3333, 0.1667, 0.2346], ["Ga", 0.5, 0.5, 0.2346], ["Ga", 0.6667, 0.8333, 0.2346], ["Ga", 0.5, 0.0, 0.2346], ["Ga", 0.6667, 0.3333, 0.2346], ["Ga", 0.8333, 0.6667, 0.2346], ["Ga", 0.8333, 0.1667, 0.2346], ["N", 0.1667, 0.6667, 0.2491], ["N", 0.3333, 1.0, 0.2491], ["N", 0.1667, 0.1667, 0.2491], ["N", 0.3333, 0.5, 0.2491], ["N", 0.5, 0.8333, 0.2491], ["N", 0.5, 0.3333, 0.2491], ["N", 0.6667, 0.6667, 0.2491], ["N", 0.8333, 1.0, 0.2491], ["N", 0.6667, 0.1667, 0.2491], ["N", 0.8333, 0.5, 0.2491], ["N", 0.0, 0.8333, 0.2491], ["N", 1.0, 0.3333, 0.2491], ["H", 0.3333, 1.0, 0.2721], ["H", 0.1667, 0.1667, 0.2721], ["H", 0.3333, 0.5, 0.2721], ["H", 0.5, 0.8333, 0.2721], ["H", 0.6667, 0.6667, 0.2721], ["H", 0.6667, 0.1667, 0.2721], ["H", 0.8333, 0.5, 0.2721], ["H", 0.0, 0.8333, 0.2721], ["H", 1.0, 0.3333, 0.2721], ["O", 0.9998, 0.6648, 0.901], ["O", 0.3373, 0.8292, 0.9064], ["Hf", 0.6965, 0.5347, 0.8179], ["Sc", 0.8378, 0.334, 0.7003], ["O", 0.0092, 0.3747, 0.7305], ["Sc", 0.1894, 0.6643, 0.8791], ["O", 0.6776, 0.8398, 0.9576], ["O", 0.1757, 0.3288, 0.8461], ["O", 0.6423, 0.9126, 0.7905], ["O", 0.5291, 0.3749, 0.7963], ["O", 0.672, 0.0039, 0.9071], ["Sc", 0.3329, 0.3465, 0.6979], ["O", 0.1846, 0.4932, 0.9004], ["O", 0.8228, 0.1753, 0.6757], ["O", 0.2263, 0.3171, 0.7883], ["O", 0.9812, 0.4962, 0.9605], ["O", 0.0137, 0.0042, 0.6732], ["O", 0.5039, 0.5027, 0.6751], ["O", 0.1773, 0.846, 0.9597], ["Sc", 0.8168, 0.9162, 0.8145], ["O", 0.3252, 0.4765, 0.7281], ["O", 0.6725, 0.4988, 0.9091], ["O", 0.3492, 0.3352, 0.91], ["O", 0.3315, 0.1666, 0.6768], ["O", 0.1424, 0.7993, 0.8532], ["Hf", 0.1398, 0.0096, 0.7032], ["O", 0.8154, 0.8274, 0.9059], ["Sc", 0.5656, 0.755, 0.7588], ["Sc", 0.0197, 0.8532, 0.8744], ["Sc", 0.2634, 0.5003, 0.8115], ["O", 0.4988, 0.1622, 0.9078], ["O", 0.6913, 0.3572, 0.8423], ["O", 0.0017, 0.4961, 0.8557], ["Hf", 0.5209, 0.33, 0.9305], ["Sc", 0.4906, 0.8625, 0.8255], ["O", 0.3344, 0.8254, 0.7963], ["O", 0.666, 0.1824, 0.725], ["O", 0.1853, 0.3625, 0.6742], ["Sc", 0.8321, 0.503, 0.8785], ["Sc", 0.4998, 0.8317, 0.9307], ["O", 0.3375, 0.2052, 0.8457], ["O", 0.1653, 0.9937, 0.9074], ["Sc", 0.3444, 0.8342, 0.7023], ["Sc", 0.0002, 0.678, 0.6979], ["O", 0.0969, 0.5079, 0.7975], ["Sc", 0.3617, 0.3715, 0.8653], ["Hf", 0.5021, 0.1848, 0.7053], ["O", 0.8352, 0.6644, 0.6743], ["O", 0.3224, 0.6765, 0.6759], ["Sc", 0.019, 0.3246, 0.8765], ["Sc", 0.1844, 0.5072, 0.7022], ["Sc", 0.1438, 0.7045, 0.8152], ["Sc", 0.162, 0.1621, 0.9313], ["Sc", 0.6829, 0.6654, 0.9366], ["Sc", 0.2897, 0.9408, 0.7695], ["Sc", 0.8801, 0.708, 0.7592], ["Sc", 0.4016, 0.4072, 0.7633], ["Sc", 0.6529, 0.705, 0.8724], ["O", 0.1505, 0.1678, 0.7271], ["Sc", 0.6851, 0.0007, 0.7002], ["O", 0.8415, 0.6753, 0.9615], ["Hf", 0.3294, 0.9873, 0.9274], ["O", 0.3083, 0.6683, 0.8422], ["O", 0.8285, 0.1507, 0.9598], ["O", 0.5315, 0.529, 0.8479], ["O", 0.9798, 0.0672, 0.7896], ["O", 0.8113, 0.0505, 0.7366], ["O", 0.8777, 0.5503, 0.7323], ["O", 0.5142, 0.8656, 0.7299], ["O", 0.34, 0.1614, 0.9565], ["O", 0.4357, 0.5917, 0.7849], ["O", 0.7719, 0.7287, 0.7969], ["Hf", 0.4766, 0.1851, 0.817], ["O", 0.8219, 0.3272, 0.9004], ["O", 0.8462, 0.2089, 0.8504], ["O", 0.9968, 0.0217, 0.9578], ["O", 0.5187, 0.6642, 0.9095], ["O", 0.8519, 0.5237, 0.7959], ["O", 0.5132, 0.4922, 0.9583], ["O", 0.5021, 0.007, 0.6777], ["O", 0.4724, 0.9722, 0.9576], ["O", 0.4606, 0.3141, 0.7287], ["O", 0.6834, 0.6872, 0.7377], ["O", 0.5239, 0.0513, 0.8427], ["Sc", 0.0221, 0.536, 0.757], ["O", 0.5079, 0.0977, 0.7808], ["Sc", 0.0004, 0.1889, 0.7516], ["Sc", 0.6725, 0.6674, 0.6931], ["O", 0.1705, 0.6683, 0.7256], ["O", 0.0, 0.9799, 0.8433], ["O", 0.9969, 0.5027, 0.6763], ["O", 0.8118, 0.6577, 0.8563], ["O", 0.1713, 0.8449, 0.6767], ["Sc", 0.6721, 0.1445, 0.8756], ["Hf", 0.1498, 0.1428, 0.8174], ["Hf", 0.838, 0.0057, 0.9279], ["O", 0.6745, 0.8381, 0.676], ["O", 0.0045, 0.8369, 0.726], ["O", 0.0023, 0.1651, 0.9065], ["O", 0.661, 0.3218, 0.677], ["O", 0.2691, 0.0719, 0.7977], ["O", 0.8505, 0.2453, 0.7829], ["Sc", 0.323, 0.501, 0.9315], ["O", 0.3592, 0.6642, 0.9582], ["Sc", 0.681, 0.0928, 0.7652], ["O", 0.6566, 0.8477, 0.8465], ["Sc", 0.8262, 0.3157, 0.9436], ["Sc", 0.0087, 0.6793, 0.9441], ["Sc", 0.8782, 0.3655, 0.8182], ["O", 0.6613, 0.3241, 0.9607], ["O", 0.1936, 0.3337, 0.9581], ["O", 0.08, 0.7591, 0.7776], ["O", 0.3269, 0.0017, 0.7248]]}, "structure_after_r2scan": {"lattice_angstrom": [[9.567, 5.524, 0.0], [-9.567, 5.524, 0.0], [0.0, 0.0, 44.279]], "sites_fractional": [["Ga", 0.9982, 0.4973, 0.6331], ["Ga", 0.1653, 0.8316, 0.6342], ["Ga", 0.999, 0.9985, 0.632], ["Ga", 0.1658, 0.333, 0.6327], ["Ga", 0.3323, 0.6656, 0.6346], ["Ga", 0.3307, 0.1638, 0.6332], ["Ga", 0.4974, 0.498, 0.6332], ["Ga", 0.6671, 0.8324, 0.6339], ["Ga", 0.4991, 0.9986, 0.6354], ["Ga", 0.6635, 0.3304, 0.6341], ["Ga", 0.8334, 0.6639, 0.6326], ["Ga", 0.8314, 0.1635, 0.633], ["N", 0.1648, 0.6652, 0.6195], ["N", 0.3326, 0.9978, 0.6199], ["N", 0.1675, 0.1672, 0.6185], ["N", 0.3334, 0.5014, 0.6187], ["N", 0.4996, 0.8329, 0.6201], ["N", 0.4979, 0.3308, 0.6194], ["N", 0.666, 0.6653, 0.6193], ["N", 0.8319, 0.9982, 0.6188], ["N", 0.6635, 0.1638, 0.6193], ["N", 0.8305, 0.4953, 0.619], ["N", 0.9998, 0.8304, 0.6186], ["N", 0.9979, 0.3309, 0.619], ["Ga", 0.1666, 0.6667, 0.5754], ["Ga", 0.3335, 0.9995, 0.5755], ["Ga", 0.1672, 0.1672, 0.5748], ["Ga", 0.3336, 0.5007, 0.5751], ["Ga", 0.4999, 0.8335, 0.5757], ["Ga", 0.5, 0.3331, 0.5752], ["Ga", 0.6666, 0.6667, 0.5752], ["Ga", 0.8329, 0.9997, 0.5749], ["Ga", 0.6658, 0.1661, 0.5754], ["Ga", 0.8328, 0.4991, 0.5751], ["Ga", 0.0003, 0.8327, 0.5749], ["Ga", 0.9997, 0.333, 0.575], ["N", 0.0, 0.5, 0.5605], ["N", 0.1667, 0.8333, 0.5605], ["N", 0.0, 0.0, 0.5605], ["N", 0.1667, 0.3333, 0.5605], ["N", 0.3333, 0.6667, 0.5605], ["N", 0.3333, 0.1667, 0.5605], ["N", 0.5, 0.5, 0.5605], ["N", 0.6667, 0.8333, 0.5605], ["N", 0.5, 0.0, 0.5605], ["N", 0.6667, 0.3333, 0.5605], ["N", 0.8333, 0.6667, 0.5605], ["N", 0.8333, 0.1667, 0.5605], ["Ga", 0.0, 0.5, 0.5163], ["Ga", 0.1667, 0.8333, 0.5163], ["Ga", 0.0, 0.0, 0.5163], ["Ga", 0.1667, 0.3333, 0.5163], ["Ga", 0.3333, 0.6667, 0.5163], ["Ga", 0.3333, 0.1667, 0.5163], ["Ga", 0.5, 0.5, 0.5163], ["Ga", 0.6667, 0.8333, 0.5163], ["Ga", 0.5, 0.0, 0.5163], ["Ga", 0.6667, 0.3333, 0.5163], ["Ga", 0.8333, 0.6667, 0.5163], ["Ga", 0.8333, 0.1667, 0.5163], ["N", 0.1667, 0.6667, 0.5019], ["N", 0.3333, 1.0, 0.5019], ["N", 0.1667, 0.1667, 0.5019], ["N", 0.3333, 0.5, 0.5019], ["N", 0.5, 0.8333, 0.5019], ["N", 0.5, 0.3333, 0.5019], ["N", 0.6667, 0.6667, 0.5019], ["N", 0.8333, 1.0, 0.5019], ["N", 0.6667, 0.1667, 0.5019], ["N", 0.8333, 0.5, 0.5019], ["N", 0.0, 0.8333, 0.5019], ["N", 1.0, 0.3333, 0.5019], ["Ga", 0.1667, 0.6667, 0.4577], ["Ga", 0.3333, 1.0, 0.4577], ["Ga", 0.1667, 0.1667, 0.4577], ["Ga", 0.3333, 0.5, 0.4577], ["Ga", 0.5, 0.8333, 0.4577], ["Ga", 0.5, 0.3333, 0.4577], ["Ga", 0.6667, 0.6667, 0.4577], ["Ga", 0.8333, 1.0, 0.4577], ["Ga", 0.6667, 0.1667, 0.4577], ["Ga", 0.8333, 0.5, 0.4577], ["Ga", 0.0, 0.8333, 0.4577], ["Ga", 1.0, 0.3333, 0.4577], ["N", 0.0, 0.5, 0.4432], ["N", 0.1667, 0.8333, 0.4432], ["N", 0.0, 0.0, 0.4432], ["N", 0.1667, 0.3333, 0.4432], ["N", 0.3333, 0.6667, 0.4432], ["N", 0.3333, 0.1667, 0.4432], ["N", 0.5, 0.5, 0.4432], ["N", 0.6667, 0.8333, 0.4432], ["N", 0.5, 0.0, 0.4432], ["N", 0.6667, 0.3333, 0.4432], ["N", 0.8333, 0.6667, 0.4432], ["N", 0.8333, 0.1667, 0.4432], ["Ga", 0.0, 0.5, 0.399], ["Ga", 0.1667, 0.8333, 0.399], ["Ga", 0.0, 0.0, 0.399], ["Ga", 0.1667, 0.3333, 0.399], ["Ga", 0.3333, 0.6667, 0.399], ["Ga", 0.3333, 0.1667, 0.399], ["Ga", 0.5, 0.5, 0.399], ["Ga", 0.6667, 0.8333, 0.399], ["Ga", 0.5, 0.0, 0.399], ["Ga", 0.6667, 0.3333, 0.399], ["Ga", 0.8333, 0.6667, 0.399], ["Ga", 0.8333, 0.1667, 0.399], ["N", 0.1667, 0.6667, 0.3846], ["N", 0.3333, 1.0, 0.3846], ["N", 0.1667, 0.1667, 0.3846], ["N", 0.3333, 0.5, 0.3846], ["N", 0.5, 0.8333, 0.3846], ["N", 0.5, 0.3333, 0.3846], ["N", 0.6667, 0.6667, 0.3846], ["N", 0.8333, 1.0, 0.3846], ["N", 0.6667, 0.1667, 0.3846], ["N", 0.8333, 0.5, 0.3846], ["N", 0.0, 0.8333, 0.3846], ["N", 1.0, 0.3333, 0.3846], ["H", 0.3333, 1.0, 0.3615], ["H", 0.1667, 0.1667, 0.3615], ["H", 0.3333, 0.5, 0.3615], ["H", 0.5, 0.8333, 0.3615], ["H", 0.6667, 0.6667, 0.3615], ["H", 0.6667, 0.1667, 0.3615], ["H", 0.8333, 0.5, 0.3615], ["H", 0.0, 0.8333, 0.3615], ["H", 1.0, 0.3333, 0.3615], ["Ga", 0.0014, 0.5013, 0.0015], ["Ga", 0.1737, 0.841, 0.0011], ["Ga", 0.0013, 0.0024, 0.9987], ["Ga", 0.1697, 0.3344, 0.9989], ["Ga", 0.3373, 0.6694, 0.9993], ["Ga", 0.3344, 0.168, 0.999], ["Ga", 0.4998, 0.5006, 0.9999], ["Ga", 0.668, 0.8366, 0.9999], ["Ga", 0.5001, 0.0009, 0.9985], ["Ga", 0.6654, 0.3346, 0.0021], ["Ga", 0.8342, 0.669, 0.0024], ["Ga", 0.8344, 0.1638, 0.0013], ["N", 0.1697, 0.6696, 0.014], ["N", 0.3382, 0.0058, 0.0147], ["N", 0.1685, 0.1673, 0.0139], ["N", 0.3345, 0.5017, 0.0144], ["N", 0.5023, 0.8365, 0.0143], ["N", 0.4985, 0.334, 0.0146], ["N", 0.6659, 0.6685, 0.0145], ["N", 0.8352, 0.9992, 0.0149], ["N", 0.6671, 0.1665, 0.0143], ["N", 0.8337, 0.5011, 0.0156], ["N", 0.0036, 0.8376, 0.0145], ["N", 0.0023, 0.3339, 0.0141], ["Ga", 0.1677, 0.6673, 0.0584], ["Ga", 0.3346, 0.0014, 0.0586], ["Ga", 0.167, 0.1667, 0.058], ["Ga", 0.3333, 0.5002, 0.0583], ["Ga", 0.5003, 0.834, 0.0583], ["Ga", 0.499, 0.3332, 0.0587], ["Ga", 0.6659, 0.667, 0.0586], ["Ga", 0.8337, 0.9995, 0.0587], ["Ga", 0.6661, 0.1658, 0.0585], ["Ga", 0.8334, 0.5001, 0.0593], ["Ga", 0.0009, 0.8349, 0.0586], ["Ga", 0.0009, 0.3333, 0.0585], ["N", 0.0, 0.5, 0.0731], ["N", 0.1667, 0.8333, 0.0731], ["N", 0.0, 0.0, 0.0731], ["N", 0.1667, 0.3333, 0.0731], ["N", 0.3333, 0.6667, 0.0731], ["N", 0.3333, 0.1667, 0.0731], ["N", 0.5, 0.5, 0.0731], ["N", 0.6667, 0.8333, 0.0731], ["N", 0.5, 0.0, 0.0731], ["N", 0.6667, 0.3333, 0.0731], ["N", 0.8333, 0.6667, 0.0731], ["N", 0.8333, 0.1667, 0.0731], ["Ga", 0.0, 0.5, 0.1173], ["Ga", 0.1667, 0.8333, 0.1173], ["Ga", 0.0, 0.0, 0.1173], ["Ga", 0.1667, 0.3333, 0.1173], ["Ga", 0.3333, 0.6667, 0.1173], ["Ga", 0.3333, 0.1667, 0.1173], ["Ga", 0.5, 0.5, 0.1173], ["Ga", 0.6667, 0.8333, 0.1173], ["Ga", 0.5, 0.0, 0.1173], ["Ga", 0.6667, 0.3333, 0.1173], ["Ga", 0.8333, 0.6667, 0.1173], ["Ga", 0.8333, 0.1667, 0.1173], ["N", 0.1667, 0.6667, 0.1318], ["N", 0.3333, 1.0, 0.1318], ["N", 0.1667, 0.1667, 0.1318], ["N", 0.3333, 0.5, 0.1318], ["N", 0.5, 0.8333, 0.1318], ["N", 0.5, 0.3333, 0.1318], ["N", 0.6667, 0.6667, 0.1318], ["N", 0.8333, 1.0, 0.1318], ["N", 0.6667, 0.1667, 0.1318], ["N", 0.8333, 0.5, 0.1318], ["N", 0.0, 0.8333, 0.1318], ["N", 1.0, 0.3333, 0.1318], ["Ga", 0.1667, 0.6667, 0.176], ["Ga", 0.3333, 1.0, 0.176], ["Ga", 0.1667, 0.1667, 0.176], ["Ga", 0.3333, 0.5, 0.176], ["Ga", 0.5, 0.8333, 0.176], ["Ga", 0.5, 0.3333, 0.176], ["Ga", 0.6667, 0.6667, 0.176], ["Ga", 0.8333, 1.0, 0.176], ["Ga", 0.6667, 0.1667, 0.176], ["Ga", 0.8333, 0.5, 0.176], ["Ga", 0.0, 0.8333, 0.176], ["Ga", 1.0, 0.3333, 0.176], ["N", 0.0, 0.5, 0.1904], ["N", 0.1667, 0.8333, 0.1904], ["N", 0.0, 0.0, 0.1904], ["N", 0.1667, 0.3333, 0.1904], ["N", 0.3333, 0.6667, 0.1904], ["N", 0.3333, 0.1667, 0.1904], ["N", 0.5, 0.5, 0.1904], ["N", 0.6667, 0.8333, 0.1904], ["N", 0.5, 0.0, 0.1904], ["N", 0.6667, 0.3333, 0.1904], ["N", 0.8333, 0.6667, 0.1904], ["N", 0.8333, 0.1667, 0.1904], ["Ga", 0.0, 0.5, 0.2346], ["Ga", 0.1667, 0.8333, 0.2346], ["Ga", 0.0, 0.0, 0.2346], ["Ga", 0.1667, 0.3333, 0.2346], ["Ga", 0.3333, 0.6667, 0.2346], ["Ga", 0.3333, 0.1667, 0.2346], ["Ga", 0.5, 0.5, 0.2346], ["Ga", 0.6667, 0.8333, 0.2346], ["Ga", 0.5, 0.0, 0.2346], ["Ga", 0.6667, 0.3333, 0.2346], ["Ga", 0.8333, 0.6667, 0.2346], ["Ga", 0.8333, 0.1667, 0.2346], ["N", 0.1667, 0.6667, 0.2491], ["N", 0.3333, 1.0, 0.2491], ["N", 0.1667, 0.1667, 0.2491], ["N", 0.3333, 0.5, 0.2491], ["N", 0.5, 0.8333, 0.2491], ["N", 0.5, 0.3333, 0.2491], ["N", 0.6667, 0.6667, 0.2491], ["N", 0.8333, 1.0, 0.2491], ["N", 0.6667, 0.1667, 0.2491], ["N", 0.8333, 0.5, 0.2491], ["N", 0.0, 0.8333, 0.2491], ["N", 1.0, 0.3333, 0.2491], ["H", 0.3333, 1.0, 0.2721], ["H", 0.1667, 0.1667, 0.2721], ["H", 0.3333, 0.5, 0.2721], ["H", 0.5, 0.8333, 0.2721], ["H", 0.6667, 0.6667, 0.2721], ["H", 0.6667, 0.1667, 0.2721], ["H", 0.8333, 0.5, 0.2721], ["H", 0.0, 0.8333, 0.2721], ["H", 1.0, 0.3333, 0.2721], ["O", 0.0007, 0.6781, 0.9005], ["O", 0.3392, 0.8373, 0.9056], ["Hf", 0.7049, 0.57, 0.8187], ["Sc", 0.8297, 0.3164, 0.6973], ["O", 0.9988, 0.3494, 0.7277], ["Sc", 0.1978, 0.6762, 0.8761], ["O", 0.677, 0.8442, 0.9574], ["O", 0.1765, 0.3497, 0.8451], ["O", 0.6482, 0.9434, 0.792], ["O", 0.5518, 0.4066, 0.795], ["O", 0.6723, 0.0076, 0.9071], ["Sc", 0.3272, 0.3354, 0.6983], ["O", 0.1963, 0.5014, 0.8983], ["O", 0.8149, 0.158, 0.6746], ["O", 0.2516, 0.3479, 0.7887], ["O", 0.9811, 0.5016, 0.9596], ["O", 0.0158, 0.9999, 0.6721], ["O", 0.4999, 0.4949, 0.675], ["O", 0.1786, 0.8526, 0.9593], ["Sc", 0.8274, 0.9505, 0.8162], ["O", 0.3156, 0.4644, 0.7275], ["O", 0.672, 0.5039, 0.9086], ["O", 0.3498, 0.3439, 0.9096], ["O", 0.3312, 0.1593, 0.6762], ["O", 0.1408, 0.8067, 0.8515], ["Hf", 0.136, 0.993, 0.7018], ["O", 0.8151, 0.8367, 0.9062], ["Sc", 0.5985, 0.7819, 0.761], ["Sc", 0.0235, 0.8664, 0.8734], ["Sc", 0.2742, 0.5297, 0.8093], ["O", 0.501, 0.1682, 0.9076], ["O", 0.704, 0.3887, 0.8412], ["O", 0.0059, 0.5081, 0.8565], ["Hf", 0.5186, 0.3344, 0.9298], ["Sc", 0.4885, 0.8842, 0.8248], ["O", 0.3252, 0.8404, 0.7969], ["O", 0.6626, 0.1722, 0.7238], ["O", 0.1817, 0.3528, 0.6736], ["Sc", 0.8312, 0.5184, 0.8793], ["Sc", 0.4989, 0.8373, 0.9307], ["O", 0.3569, 0.2522, 0.8461], ["O", 0.1692, 0.0035, 0.9066], ["Sc", 0.3375, 0.8207, 0.7048], ["Sc", 0.9937, 0.6633, 0.6994], ["O", 0.1002, 0.5299, 0.7966], ["Sc", 0.3655, 0.4116, 0.8664], ["Hf", 0.4965, 0.178, 0.7054], ["O", 0.8288, 0.6511, 0.6742], ["O", 0.3163, 0.6696, 0.6759], ["Sc", 0.0222, 0.3363, 0.8763], ["Sc", 0.1801, 0.4984, 0.7018], ["Sc", 0.118, 0.7221, 0.8106], ["Sc", 0.163, 0.169, 0.9303], ["Sc", 0.6829, 0.6706, 0.9361], ["Sc", 0.2993, 0.9737, 0.7718], ["Sc", 0.888, 0.7166, 0.7605], ["Sc", 0.4233, 0.4358, 0.7624], ["Sc", 0.6566, 0.7334, 0.8725], ["O", 0.1494, 0.1529, 0.7259], ["Sc", 0.6741, 0.9869, 0.7011], ["O", 0.8412, 0.6796, 0.9609], ["Hf", 0.3308, 0.9939, 0.927], ["O", 0.3295, 0.6846, 0.8428], ["O", 0.8284, 0.1577, 0.9594], ["O", 0.5411, 0.559, 0.8468], ["O", 0.9883, 0.1077, 0.7908], ["O", 0.8018, 0.0372, 0.7385], ["O", 0.8753, 0.5465, 0.7347], ["O", 0.5119, 0.853, 0.7296], ["O", 0.3406, 0.1677, 0.956], ["O", 0.4475, 0.6193, 0.7829], ["O", 0.7706, 0.7594, 0.7957], ["Hf", 0.4898, 0.2198, 0.818], ["O", 0.8223, 0.3351, 0.8995], ["O", 0.8493, 0.2227, 0.8485], ["O", 0.9988, 0.0276, 0.9574], ["O", 0.5176, 0.67, 0.9089], ["O", 0.8806, 0.5771, 0.7987], ["O", 0.5125, 0.4985, 0.9579], ["O", 0.4952, 0.9949, 0.6781], ["O", 0.4736, 0.9782, 0.9574], ["O", 0.4612, 0.3121, 0.7284], ["O", 0.6752, 0.6731, 0.7386], ["O", 0.5296, 0.0762, 0.8429], ["Sc", 0.9912, 0.4863, 0.7571], ["O", 0.5168, 0.1219, 0.782], ["Sc", 0.0026, 0.1749, 0.7472], ["Sc", 0.6686, 0.6571, 0.694], ["O", 0.1569, 0.6496, 0.7254], ["O", 0.0101, 0.0026, 0.8428], ["O", 0.9894, 0.4906, 0.6755], ["O", 0.8182, 0.6827, 0.8569], ["O", 0.1654, 0.8338, 0.6768], ["Sc", 0.6752, 0.1472, 0.8759], ["Hf", 0.163, 0.1774, 0.8183], ["Hf", 0.8396, 0.0133, 0.9284], ["O", 0.6722, 0.8288, 0.676], ["O", 0.9905, 0.8245, 0.7232], ["O", 0.0012, 0.1723, 0.9061], ["O", 0.6554, 0.3101, 0.676], ["O", 0.2874, 0.1117, 0.7993], ["O", 0.8458, 0.2983, 0.78], ["Sc", 0.3236, 0.5067, 0.9321], ["O", 0.3591, 0.6703, 0.9582], ["Sc", 0.6873, 0.1176, 0.7665], ["O", 0.6655, 0.8803, 0.8472], ["Sc", 0.8241, 0.3214, 0.943], ["Sc", 0.0104, 0.6867, 0.9435], ["Sc", 0.8815, 0.389, 0.8209], ["O", 0.6604, 0.3301, 0.9601], ["O", 0.1927, 0.3384, 0.9578], ["O", 0.0882, 0.8264, 0.7784], ["O", 0.325, 0.9962, 0.7251]]}, "definitions": "The barrier for holes is the channel's valence edge less the insulator's, and that for electrons is the insulator's conduction edge less the channel's. By our own rule, the glass's valence edge passes over one filled level for every 20 anions, which in oxides usually puts it 0.2 to 0.7 eV under the highest, and with nitrogen can put it further. Its conduction edge passes over up to as many empty levels that are spread over fewer than ten atoms.", "run_times": ["r²SCAN and HSE06 on the channel's crystal (4 atoms): 11 s on 16 vCPUs (Intel Xeon).", "melt, quench and vibrations of the glass with PET-MAD, 6 runs (104 atoms): 899 to 1,171 s each on 4 vCPUs (Intel Xeon).", "r²SCAN relaxation of the glass in the DFT code, 6 runs (104 atoms): 169 to 584 s each on 16 vCPUs (AMD EPYC, Intel Xeon).", "levels of the glass in the DFT code, once with HSE06 and twice with dielectric-dependent PBE0, 6 runs (104 atoms): 291 to 599 s each on 16 vCPUs (AMD EPYC, Intel Xeon).", "melt and quench of the insulator on the channel with PET-MAD, 10 runs (281 atoms): 545 to 2,305 s each on 16 vCPUs (AMD EPYC, Intel Xeon).", "r²SCAN relaxation of the stack in the DFT code, 10 runs (371 atoms): 350 to 603 s each on 16 vCPUs (AMD EPYC, Intel Xeon)."]}